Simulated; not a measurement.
{"formula": "Sr3SnN", "space_group": "Pm-3m", "property": "a calculation that gave no result", "of": {"calculation": "magnetocrystalline anisotropy", "settings": {"functional": "r2SCAN", "self-consistent": false}}, "method": {"name": "magnetocrystalline anisotropy, for the crystal as relaxed in r²SCAN+rVV10", "program": "dft"}, "caution": "The crystal's structure or ground state is in some doubt; see the notes after the results.", "structure": {"cell": {"a": 5.212}, "sites": [["Sr", "3c", 0, 0.5, 0.5], ["Sn", "1a", 0, 0, 0], ["N", "1b", 0.5, 0.5, 0.5]], "relaxed_in": "r²SCAN+rVV10", "starting_structure": "a calculated one, made by putting other elements into a structure from the Materials Project or the Crystallography Open Database and relaxing it with the learned potential PET-OMat"}, "ground_state": {"method": "r²SCAN+rVV10", "program": "dft", "energy_above_hull_meV_per_atom": 10, "magnetic_order": "ferromagnetic", "kind_of_order_is_decided_in_this_method": false}, "notes_on_the_results": {"notes": ["No orbital moments are given, since the spins' response to spin–orbit coupling could not be solved. By its cubic symmetry the crystal has no anisotropy of second order.", "The remaining notes are on the crystal's structure and ground state.", "The magnetic order is undecided, since the lowest states are too close to rank with confidence. DFT often gives a metal weak moments that the real one lacks, so this one's may not be real.", "The moments vanish in a run with spin–orbit coupling, so the magnetic order that is given may exist only without it."]}, "run_times": {"this_calculation": ["r²SCAN single point with force-theorem magnetic anisotropy, stopped by an error (5 atoms, 256 k-points, spin-polarised): 10 s on 16 vCPUs (AMD EPYC)."]}}